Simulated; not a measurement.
{"formula": "Pd5P", "space_group": "C2/m", "property": "relaxed structure and formation energy", "method": {"name": "r²SCAN", "program": "dft", "known_error": "On alloys and other crystals with few anions or none in our tests, it missed measured formation enthalpies by 0.05 eV per atom and volumes by 1.5% on average. Its competing phases and elements may have used any of our builds. Put on one zero, their energies agreed within 0.13 meV per atom in nine of ten, but about one magnetic run in fifty ended in another state."}, "notes": ["A learned potential took the relaxation's first steps, and DFT finished it. No distortion of lower symmetry was looked for, except any that an order of spins or orbitals brings, so the crystal may be unstable against one.", "The hull is built from a list of measured and predicted phases of these elements, in the same method. Most of those were relaxed by a learned potential and then loosely by DFT, which in a few left the potential's cell as it was.", "In our tests the cohesive energies of 22 transition metals missed by 0.4 eV per atom on average, and a compound carries its elements' errors in proportion.", "The states at the Fermi level are averaged over about 0.1 eV.", "A label such as Pd1 counts that element's sites, in the structure's order.", "The formation energy is relative to fcc Pd (ferromagnetic in r²SCAN, unlike the real metal; the moments lower that metal by about 10 meV per Pd atom) and black P (measured enthalpies usually start from red P or else from white P, which lies higher).", "Our list of phases has no other structure of this formula, so none was compared."], "structure": {"cell": {"a": 5.481, "b": 8.757, "c": 8.071, "beta": 112.75}, "sites": [["Pd", "4g", 0, 0.1666, 0], ["Pd", "4i", 0.2196, 0, 0.4593], ["Pd", "4i", 0.3005, 0, 0.8337], ["Pd", "8j", 0.0295, 0.2686, 0.6792], ["P", "4i", 0.3064, 0, 0.2021]], "relaxed_in": "r²SCAN", "before_relaxation": {"source": "a calculated one, made by putting other elements into a structure from the Materials Project or the Crystallography Open Database and relaxing it with the learned potential PET-OMat", "space_group": "C2/m", "cell": {"a": 5.56, "b": 8.357, "c": 8.182, "beta": 107.38}, "sites": [["Pd", "4g", 0, 0.1704, 0], ["Pd", "4i", 0.2327, 0, 0.4808], ["Pd", "4i", 0.3367, 0, 0.8422], ["Pd", "8j", 0.0556, 0.2594, 0.6796], ["P", "4i", 0.2713, 0, 0.2045]]}}, "values": {"formation_energy_eV_per_atom": -0.344, "energy_above_hull_meV_per_atom": 26, "cohesive_energy_eV_per_atom": 4.33, "band_gap_eV": 0.0, "states_at_fermi_level_per_eV_per_atom": 0.46, "unenhanced_sommerfeld_coefficient_mJ_per_K2_per_mol_of_atoms": 1.09, "density_g_per_cm3": 10.47, "volume_Å3_per_atom": 14.88, "magnetic_order": "none", "dimensions_of_bonding": 3, "is_polar": false, "nearest_neighbours_Å": {"Pd–P": 2.27}, "neighbours": {"Pd1": "2 P at 2.34 Å (103° apart) and 7 Pd (2 at 2.80, 2 at 2.89 and 3 at 2.92 Å)", "Pd2": "1 P at 2.30 Å and 10 Pd at 2.73 to 2.92 Å [1 more P at 2.95 Å]", "Pd3": "2 P at 2.28 and 2.96 Å and 9 Pd at 2.73 to 2.92 Å [1 more P at 3.23 Å]", "Pd4": "1 P at 2.27 Å and 10 Pd at 2.73 to 2.92 Å", "P": "8 Pd (6 at 2.27 to 2.34 and 2 at 2.95 to 2.96 Å)"}, "lowest_mixture_of_other_formulas": [{"formula": "Pd6P", "space_group": "P2_1/c", "share_of_atoms": 0.778, "formation_energy_eV_per_atom": -0.331, "structure_is_from": "the Materials Project"}, {"formula": "Pd3P", "space_group": "Pnma", "share_of_atoms": 0.222, "formation_energy_eV_per_atom": -0.509, "structure_is_from": "the Materials Project"}], "energy_above_that_mixture_meV_per_atom": 26}, "notes_on_the_results": {"notes": ["No lower state came from starting with parallel spins."]}, "run_times": {"relaxation_and_ground_state": ["The learned potential PET-MAD, first guess at the structure, which DFT may not use (12 atoms): 16 s on 4 vCPUs (AMD EPYC).", "r²SCAN single point, 4 runs (12 atoms): from 9 s (48 k-points, spin-polarised) to 35 s (540 k-points) on 4 vCPUs, summing to 84 s.", "r²SCAN single point (12 atoms, 192 k-points, light settings): 3 s on one H100 GPU.", "r²SCAN relaxation, 2 runs (12 atoms): 3 s (245 k-points, 3 steps) and 4 s (240 k-points, 10 steps) on one H100 GPU.", "r²SCAN relaxation (12 atoms, 540 k-points, 5 steps): 29 s on 16 vCPUs (AMD EPYC).", "r²SCAN single point with band energies (12 atoms, 294 k-points, bands at 340 k-points): 14 s on 16 vCPUs (AMD EPYC).", "Together these used 18 vCPU-minutes and 10 s of an H100."]}}